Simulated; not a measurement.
{"material": "amorphous Hf₇₇Al₁₅Zr₈ oxide", "nominal_atomic_percent": {"Al": 5.13, "Hf": 26.32, "O": 65.81, "Zr": 2.74}, "how_its_cells_were_made": "The learned potential PET-MAD-S 1.6 cooled 6 melts of about 99 atoms (starting temperature 3900 to 4500 K) at 87 to 99 K/ps, with its pressure corrected to DFT's, to 45% of their starting temperature, and then to 300 K in a few ps. VASP, in r²SCAN+rVV10 without spin, then relaxed each glass's atoms and volume at 0 K. Springs kept the hot anions from pairing. So fast a quench leaves more disorder than a real glass has, and the composition may really crystallise or unmix.", "cell": "Number 5 of 6. One cell's values scatter about the glass's.", "atoms_in_the_cell": {"Al": 6, "Hf": 26, "O": 65, "Zr": 2}, "structure": {"method": "A learned potential's quench, last relaxed in r²SCAN+rVV10 by our DFT code.", "cubic_cell_side_angstrom": 10.63, "positions_angstrom": {"Al": [[9.64, 6.04, 6.42], [8.54, 2.79, 0.51], [1.05, 3.88, 5.65], [9.1, 1.37, 8.63], [4.06, 10.25, 1.35], [1.31, 8.04, 7.41]], "Hf": [[4.36, 3.41, 6.73], [2.0, 9.14, 4.73], [1.35, 0.83, 6.87], [0.17, 3.36, 2.88], [10.55, 5.36, 8.97], [1.04, 8.28, 10.32], [7.01, 4.36, 8.67], [6.16, 8.25, 9.31], [3.2, 1.59, 3.67], [3.77, 0.38, 9.05], [8.57, 10.1, 0.47], [6.84, 7.66, 6.27], [0.72, 6.53, 3.03], [9.44, 9.28, 7.52], [2.51, 3.8, 0.59], [7.37, 1.29, 2.96], [8.31, 6.34, 0.59], [3.69, 6.98, 1.36], [5.53, 4.38, 3.1], [1.24, 0.79, 0.23], [4.83, 0.03, 6.26], [3.91, 6.02, 8.77], [8.25, 5.87, 3.73], [5.45, 2.05, 0.69], [5.27, 8.37, 3.82], [3.32, 6.07, 5.11]], "O": [[0.62, 9.4, 6.22], [2.79, 7.47, 3.61], [5.32, 0.72, 2.45], [5.3, 9.74, 8.16], [7.74, 8.17, 8.0], [9.84, 5.07, 2.74], [3.3, 5.21, 6.96], [1.81, 0.55, 4.84], [9.1, 4.49, 10.55], [5.09, 7.06, 5.29], [7.58, 1.45, 4.93], [0.54, 8.73, 3.43], [7.25, 7.73, 3.88], [10.1, 6.97, 10.22], [3.55, 2.09, 10.43], [1.73, 7.35, 1.3], [1.56, 4.87, 2.01], [0.35, 4.92, 6.94], [3.02, 10.27, 7.15], [1.4, 4.26, 9.65], [7.22, 4.18, 4.26], [4.63, 8.71, 1.91], [1.93, 7.01, 8.84], [2.65, 0.44, 2.06], [3.75, 5.34, 0.18], [10.28, 7.31, 7.44], [4.08, 3.16, 2.12], [1.77, 2.91, 3.99], [8.77, 5.2, 7.95], [2.46, 7.67, 6.15], [6.88, 6.13, 9.83], [6.59, 2.96, 2.13], [7.14, 5.58, 2.04], [3.93, 9.84, 4.47], [8.42, 10.19, 2.63], [9.28, 7.36, 2.26], [4.4, 7.63, 10.14], [9.96, 6.76, 4.69], [4.68, 1.62, 7.75], [10.01, 3.4, 4.99], [4.37, 4.3, 4.78], [2.07, 2.72, 6.59], [7.54, 8.43, 0.26], [1.74, 1.09, 8.93], [1.09, 2.44, 1.31], [2.64, 9.81, 10.55], [5.46, 6.97, 7.82], [7.93, 6.06, 5.82], [6.15, 9.44, 5.42], [0.62, 9.27, 8.62], [9.76, 1.7, 10.24], [10.6, 9.86, 0.59], [7.46, 1.07, 0.78], [8.2, 2.64, 7.91], [4.54, 1.76, 5.21], [9.1, 2.39, 2.24], [8.48, 10.38, 9.06], [6.88, 3.09, 10.23], [1.49, 5.33, 4.59], [4.77, 6.22, 2.84], [4.89, 4.27, 8.66], [5.1, 0.09, 10.6], [8.61, 8.97, 5.74], [6.36, 3.83, 6.72], [9.99, 0.78, 7.24]], "Zr": [[8.09, 3.07, 5.85], [9.2, 8.76, 3.84]]}}, "density": {"method": "The volume that VASP's r²SCAN+rVV10 gave after the learned potential's quench.", "known_error": "It was 4% from the measured density (root mean square) in 45 oxide glasses and dense films.", "g_per_cm3": 8.33}, "thermal_conductivity": {"method": "Calculated by the harmonic theory of Allen and Feldman, in r²SCAN+rVV10 without spin, by our plane-wave PAW DFT code. That relaxed the cell's atoms again at its volume, to 0.003 eV/Å, and found its force constants by perturbation theory, at 500 eV and Γ. They were interpolated to 4×4×4 wavevectors, with the long-ranged forces of the Born charges. A mode's diffusivity sums its couplings to the others by the heat flux, and we gave that sum's delta function a Gaussian's standard deviation of 1.2 meV, which is four spacings of the lower half of the modes. The modes have Bose–Einstein statistics, and the structure is frozen at every temperature. Anharmonicity, the long free paths of sound waves, any electrons' heat and a film's interfaces are left out.", "known_error": "It usually reads low, and it failed its check on films. For about 55 bulk oxide glasses at room temperature, it gave a median 0.8 of the measured value, and 0.65 to 1.1 for eight in ten. About a quarter of those were measured as diffusivities, which we multiplied by our own heat capacities. For 19 oxide and nitride films the median was 0.8 too, but that range was 0.5 to 1.6, and it predicted the changes between one laboratory's films no better than assuming none. In–Zn and In–Ga–Zn oxides read 0.45 to 0.75, and no oxide of Hf or Zr could be checked. Other temperatures are nearly unchecked, and the cold values can be much lower still, as Si₃N₄'s was at 100 K.", "at_300_k_w_per_m_k": 0.852, "along_x_y_and_z_at_300_k_w_per_m_k": [0.809, 0.82, 0.926], "by_temperature_w_per_m_k": {"100 K": 0.405, "150 K": 0.565, "200 K": 0.69, "250 K": 0.783, "300 K": 0.852, "400 K": 0.938, "500 K": 0.987, "600 K": 1.02}}, "dielectric_response": {"method": "Perturbation theory in r²SCAN+rVV10 by our DFT code, on a shifted 2×2×2 mesh, with the ions' part from the harmonic modes at Γ. One soft mode can dominate that part in a cell.", "known_error": "These weren't themselves checked against measurements. In 356 oxide cells both constants were a median 2% above those of a method in VASP, whose static constant erred by about 25% against measured oxides. That one was 1.6 to 1.8 times too high for five of nine films with much La or Zr, and only 0.4 to 0.6 of the four highest measured constants, those of Nb₂O₅, SrTa₂O₆, LaLuO₃ and a bismuth borate.", "electronic_dielectric_constant": 4.17, "static_dielectric_constant": 18.6, "mean_born_charges_e": {"Al": 2.98, "Hf": 4.94, "O": -2.41, "Zr": 5.1}}, "run_times": ["r²SCAN+rVV10 relaxation, perturbation theory with a field and Allen–Feldman sums in our DFT code (99 atoms): 701 s on 16 vCPUs (AMD EPYC)."]}